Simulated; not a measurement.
{"material": "amorphous Ag₁₃Si₁₀Te₆₇Se₁₀", "family": "selector and phase-change alloys", "design": {"base": "Te", "second": "Se", "second_percent": 10, "third": "Si", "third_percent": 10, "fourth": "Ag", "fourth_percent": 13}, "nominal_atomic_percent": {"Ag": 13.0, "Se": 10.0, "Si": 10.0, "Te": 67.0}, "method": "One cell of this glass, which learned potentials quenched from the melt and DFT then relaxed. One cell's values scatter about the glass's. The melts were cooled under a load, which was chosen to bring six trial glasses near their measured densities. So fast a quench leaves more disorder than a real glass has, and the composition may really crystallise or unmix. VASP then calculated the cells in r²SCAN+rVV10 at one k-point, without spin. A cell counts as relaxed if no force is over 0.15 eV/Å. A learned potential proposes how the ions follow a strain or a field, and directions in which it slides are pinned. That can leave one cell's modulus a fifth too high. The moduli are Voigt's averages, an upper bound. Neighbours are counted within 0.4 Å of the sum of their covalent radii but not across four-membered rings, and their means are over the atoms. The mean bond length averages each kind of bond's median. The formation energy is from the elements' crystals and molecules, whose runs had their own cutoff and k-meshes, with no correction. The electrons' responses are plain r²SCAN's. The spectrum is of independent electrons on a finer mesh, with the empty bands raised by HSE06's shift. Tauc's line is fitted where α is 100,000 to 400,000 per cm. The index is at 1550 nm, from that spectrum alone. The index leaves out the defects' absorption, below the Tauc gap or under 0.25 eV in r²SCAN. A nearly gapless cell's index can be a fifth from the others'.", "check_against_measurements": {"summary": "Against measurements on chalcogenide films and glasses, this method's mean error, and its root-mean-square error in a change, were: density 3% low and 4% (32 cases, and 1 with no value); Young's modulus 14% low and 20% (32 cases); index 7% high and 11% (18 cases); dielectric constant κ 4% high and 24% (8 cases, and 2 with no value); Tauc gap 22% low and 29% (27 cases). Over amorphous materials of all sorts, they were 1% high and 2% for 50 bond lengths, and 1% high and 13% for 53 coordination numbers. Between like materials the Tauc gap did no better than predicting no change. There were too few cases to judge dielectric constant κ. No formation energy or thermal conductivity was compared.", "properties": {"density": {"bar": "met", "least_change_taken_as_resolved": "10%"}, "Young's modulus": {"bar": "missed, with an error in a change of 20%, against a bar of 13% and 44% for predicting no change", "least_change_taken_as_resolved": "22%"}, "refractive index": {"bar": "missed, with an error in a change of 11%, against a bar of 3.5% and 22% for predicting no change", "least_change_taken_as_resolved": "13%"}, "mean bond length": {"bar": "missed, with an error in a change of 2.7% among films, against a bar of 2% and 22% for predicting no change", "least_change_taken_as_resolved": "4%"}, "mean coordination number": {"bar": "missed, with an error in a change of 13% (15% among films), against a bar of 10% and 69% for predicting no change", "least_change_taken_as_resolved": "17%"}}, "failed": {"Tauc gap, between like materials": "an error in a change of 29%, against a bar of 9% and 24% for predicting no change"}}, "atoms_in_the_cell": {"Ag": 14, "Se": 10, "Si": 10, "Te": 69}, "density_g_per_cm3": 5.683, "youngs_modulus_gpa": 24.397, "mean_coordination": 3.165, "mean_bond_length_angstrom": 2.741, "formation_energy_ev_per_atom": 0.016, "refractive_index": 4.372, "tauc_gap_ev": 0.536, "bulk_modulus_gpa": 20.998, "shear_modulus_gpa": 9.338, "hse06_gap_between_levels_at_gamma_ev": 0.386, "failures": ["It gave no response to a field. Its gap in r²SCAN is under 0.25 eV, which is too narrow for a finite field."], "structure_from_the_learned_potential": {"cubic_cell_side_angstrom": 14.663, "positions_angstrom": {"Ag": [[13.442, 4.111, 13.298], [0.659, 5.234, 10.801], [5.386, 14.502, 1.137], [10.056, 10.308, 0.498], [12.988, 13.032, 9.663], [5.773, 5.642, 2.547], [9.539, 14.072, 2.817], [3.218, 10.645, 1.343], [13.466, 4.28, 8.863], [4.715, 6.401, 6.867], [6.862, 8.422, 9.396], [1.167, 2.173, 0.115], [5.604, 1.665, 9.343], [0.064, 7.987, 10.214]], "Se": [[8.027, 2.19, 10.261], [3.415, 13.005, 0.282], [1.719, 4.351, 13.127], [1.82, 11.194, 9.221], [11.707, 0.815, 9.642], [9.698, 6.672, 12.821], [11.936, 4.054, 11.028], [3.202, 5.222, 2.582], [7.003, 13.57, 5.347], [11.26, 13.441, 14.102]], "Si": [[12.873, 11.928, 13.507], [5.634, 0.695, 5.203], [1.544, 3.642, 6.862], [11.591, 6.24, 11.635], [2.72, 7.339, 2.299], [12.002, 0.983, 14.136], [3.333, 3.07, 12.317], [4.015, 10.692, 9.385], [2.463, 14.032, 2.047], [12.486, 0.807, 7.49]], "Te": [[11.428, 10.011, 12.758], [0.878, 6.035, 6.413], [13.603, 10.253, 6.339], [14.571, 12.968, 11.966], [5.451, 12.359, 10.746], [7.804, 10.203, 3.857], [12.128, 5.427, 3.583], [13.771, 3.809, 1.353], [6.57, 6.957, 4.844], [0.535, 11.173, 2.499], [12.95, 7.602, 2.066], [4.241, 9.076, 3.437], [9.135, 8.259, 2.04], [8.906, 1.973, 3.535], [4.313, 8.541, 10.609], [13.734, 6.944, 12.677], [0.25, 2.458, 5.039], [3.849, 3.943, 5.849], [5.972, 1.86, 2.964], [3.1, 8.617, 6.201], [3.219, 12.692, 4.113], [6.551, 13.217, 7.969], [2.452, 7.146, 8.793], [2.925, 0.573, 12.321], [2.819, 1.822, 2.272], [9.111, 0.147, 9.186], [13.246, 6.96, 8.122], [0.599, 8.127, 3.503], [14.644, 13.835, 1.834], [10.787, 6.895, 5.612], [6.525, 4.881, 11.396], [4.731, 10.85, 6.986], [11.3, 12.029, 2.398], [7.913, 4.556, 0.982], [11.191, 14.16, 5.791], [14.149, 10.116, 0.1], [6.74, 7.377, 0.385], [6.991, 5.755, 8.675], [11.978, 10.736, 8.582], [8.504, 0.885, 0.064], [12.133, 1.665, 1.916], [9.556, 4.663, 9.381], [5.281, 3.403, 13.917], [14.061, 1.246, 12.786], [3.652, 14.504, 9.723], [4.517, 6.403, 13.394], [9.196, 11.598, 7.76], [12.574, 3.129, 6.46], [10.552, 10.595, 4.593], [10.18, 2.277, 13.007], [5.521, 9.957, 14.287], [7.161, 12.549, 2.333], [9.861, 11.504, 10.822], [4.152, 3.988, 10.123], [8.62, 5.245, 5.494], [0.064, 14.303, 7.751], [2.462, 8.088, 14.563], [14.013, 12.85, 5.428], [1.046, 10.261, 11.519], [8.262, 9.137, 7.158], [7.571, 10.073, 11.473], [10.338, 5.85, 0.572], [10.698, 7.375, 9.54], [6.168, 0.689, 13.251], [1.176, 2.797, 9.207], [9.206, 1.597, 6.358], [3.282, 0.17, 5.862], [7.692, 11.689, 14.389], [6.24, 2.582, 6.776]]}}, "structure_relaxed_by_dft": {"cubic_cell_side_angstrom": 14.928, "positions_angstrom": {"Ag": [[13.895, 3.995, 13.293], [0.634, 5.091, 11.084], [5.36, 14.812, 1.061], [10.126, 10.417, 0.268], [13.239, 13.304, 9.812], [6.046, 6.116, 2.523], [9.402, 14.144, 2.729], [3.458, 11.249, 1.802], [13.783, 4.169, 9.13], [5.029, 6.645, 7.185], [7.109, 8.666, 9.748], [1.067, 2.562, 0.346], [5.789, 1.85, 9.436], [0.19, 7.941, 10.423]], "Se": [[8.288, 2.107, 10.368], [3.195, 13.494, 0.492], [1.91, 4.4, 13.361], [1.959, 11.413, 9.387], [11.894, 0.697, 9.679], [9.892, 6.682, 12.896], [12.124, 3.952, 11.204], [3.519, 5.407, 2.713], [7.11, 13.929, 5.448], [11.542, 13.678, 14.466]], "Si": [[13.128, 12.153, 13.755], [5.718, 0.778, 5.308], [1.75, 3.777, 6.949], [11.808, 6.158, 11.75], [2.827, 7.468, 2.424], [12.305, 0.951, 14.5], [3.429, 3.041, 12.443], [4.172, 10.937, 9.606], [2.211, 14.422, 2.313], [12.682, 0.714, 7.543]], "Te": [[11.57, 10.394, 12.782], [1.071, 6.199, 6.606], [13.958, 10.189, 6.764], [14.797, 13.174, 12.128], [5.518, 12.787, 10.879], [7.573, 10.378, 3.924], [12.628, 5.653, 3.983], [13.725, 4.117, 1.157], [6.786, 7.195, 5.026], [0.527, 11.268, 2.545], [12.944, 7.906, 2.385], [4.33, 9.286, 3.546], [9.931, 8.165, 1.907], [8.883, 1.862, 3.27], [4.541, 8.786, 10.841], [13.925, 6.956, 12.805], [0.346, 2.603, 5.146], [4.096, 4.222, 5.989], [5.855, 1.82, 2.968], [3.329, 8.787, 6.358], [3.095, 13.092, 4.337], [6.704, 13.513, 8.07], [2.568, 7.35, 8.942], [2.819, 0.606, 12.305], [2.58, 1.96, 2.563], [9.111, 14.89, 9.172], [13.548, 6.877, 8.346], [0.692, 8.22, 3.557], [14.66, 14.003, 2.132], [11.129, 6.8, 6.009], [6.629, 4.889, 11.78], [4.907, 11.075, 7.172], [11.179, 12.112, 2.34], [7.842, 4.754, 0.804], [11.282, 14.549, 5.725], [14.314, 10.303, 0.148], [6.594, 7.738, 0.182], [7.167, 5.966, 9.061], [12.46, 10.784, 8.993], [8.632, 0.781, 0.024], [12.51, 1.775, 1.99], [9.622, 4.433, 9.533], [5.395, 3.242, 14.074], [14.449, 1.171, 13.238], [3.828, 14.875, 9.799], [4.481, 6.444, 13.747], [9.946, 11.575, 7.765], [12.951, 3.106, 6.68], [10.346, 10.634, 4.495], [10.436, 2.254, 13.355], [5.189, 10.241, 14.597], [6.974, 12.654, 2.437], [9.932, 12.298, 11.172], [4.308, 4.091, 10.322], [8.926, 5.514, 4.905], [14.885, 14.353, 7.652], [2.493, 8.113, 14.911], [14.093, 12.694, 5.535], [0.973, 10.411, 11.55], [8.53, 9.337, 7.475], [7.749, 10.666, 11.586], [10.337, 5.86, 0.417], [10.946, 7.251, 9.642], [6.344, 0.578, 13.436], [1.376, 2.904, 9.291], [9.527, 1.864, 5.99], [3.395, 0.286, 6.094], [7.603, 11.706, 14.765], [6.376, 2.721, 6.826]]}}, "run_times": ["melt and quench on the learned potential PET-MAD-S 1.6 (with VASP's single points, to correct its pressure), 6 runs (97 to 103 atoms): 4,272 to 6,288 s each on 4 vCPUs (AMD EPYC).", "r²SCAN+rVV10 relaxation in VASP, 6 runs (97 to 103 atoms): 893 to 1,984 s each on 16 vCPUs (AMD EPYC, Intel Xeon).", "a step, with no result, 4 runs: 112 to 10,080 s each on 16 vCPUs (AMD EPYC, Intel Xeon).", "r²SCAN+rVV10 elastic constants in VASP, 6 runs (97 to 103 atoms): 1,228 to 2,402 s each on 16 vCPUs (AMD EPYC, Intel Xeon).", "HSE06 levels in VASP, 4 runs (97 to 103 atoms): 211 to 272 s each on 16 vCPUs (AMD EPYC, Intel Xeon).", "r²SCAN optical spectrum in VASP, 4 runs (97 to 103 atoms): 607 to 902 s each on 16 vCPUs (AMD EPYC, Intel Xeon)."]}